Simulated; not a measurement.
{"formula": "BaTi2As2O", "space_group": "P4/mmm", "property": "magnetic ground state among collinear orders", "method": {"name": "r²SCAN", "program": "dft", "known_error": "On metals with no moment on V to Ni or in an f shell in our tests, it told rightly whether a magnet has a net moment or is an antiferromagnet in 4 of 7, gave moments to 7 of 18 that have no magnetic order, and made weak magnets' moments several times too large. Its competing phases and elements may have used one too. Put on one zero, their energies agreed within 0.13 meV per atom in nine of ten, but about one magnetic run in fifty ended in another state."}, "notes": ["The moments are spins alone, and a site's is that within a sphere whose radius is about 0.4 of its atom's shortest bond.", "r²SCAN can give a metal moments that are too large, or that the real one lacks, and can choose the wrong order."], "caution": "Some of these results are doubtful; see the notes after them.", "values": {"magnetic_order": "antiferromagnetic", "kind_of_order_is_decided_in_this_method": true, "net_moment_μB_per_formula_unit": 0.0, "site_moments_μB": {"Ti": [0.44, -0.44], "As": [0.04, -0.04, 0.0]}, "list_of_orders": [{"order": "the ground state's order (spins opposed in half of the Ti–Ti pairs at 2.86 Å, half at 4.04 Å and all at 7.38 Å)", "energy_meV_per_magnetic_atom": -18.9}, {"order": "spins opposed in half of the Ti–Ti pairs at 4.04 Å and none at 7.38 Å (0.5 μB on only half of the Ti)", "energy_meV_per_magnetic_atom": -10.4}, {"order": "spins opposed in none of the Ti–Ti pairs at 2.86 Å, none at 4.04 Å and all at 7.38 Å", "energy_meV_per_magnetic_atom": -4.6}, {"order": "parallel spins", "energy_meV_per_magnetic_atom": 0}]}, "structure": {"cell": {"a": 4.043, "c": 7.396}, "sites": [["Ba", "1a", 0, 0, 0], ["Ti", "2e", 0, 0.5, 0.5], ["As", "2h", 0.5, 0.5, 0.2591], ["O", "1b", 0, 0, 0.5]], "relaxed_in": "r²SCAN", "starting_structure": "a calculated one from the Materials Project"}, "ground_state": {"method": "r²SCAN", "program": "dft", "energy_above_hull_meV_per_atom": 0}, "notes_on_the_results": {"notes": ["By their coarse meshes of k-points, the list's energies can be several meV off.", "Spins are opposed in half of the Ti–Ti pairs at 2.86 Å and in half at 4.04 Å. The pairs that O bridges at over 140° are Ti–O–Ti at 4.04 Å (180°), all opposed.", "This is the lowest state found from nine collinear starts. The list's distances and energies, per Ti, are from rougher runs with fewer k-points, on the structure relaxed from parallel spins. With the two compared states relaxed and with the full k-points, this state lies 25 meV per Ti below parallel spins. The list leaves out the state without moments, which lies at +13.6.", "In its magnetic order, a distortion shifts atoms by up to 0.03 Å, which is averaged out in the structure that is given.", "The ground state's bands, in r²SCAN, touch or overlap only slightly, and that functional can close a real gap."]}}